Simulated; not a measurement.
{"formula": "Sr2Ir3PtSn4", "space_group": "P-4m2", "property": "Bader charges", "method": {"name": "r²SCAN, with Bader's analysis of the density", "program": "our DFT code", "known_error": "In our tests on over 100 crystals, our DFT code's and VASP's mean charges of an element differed by 0.01 e in the median, and by about 0.3 e at most, in perchlorates, where our DFT code's match a calculation with all the electrons."}, "notes": ["Sites are numbered by element in the order of the structure's list, and are given only where an element's atoms differ by 0.05 e or more.", "A Bader charge is not an oxidation state: in a salt it's usually smaller, and in an alloy it also counts how the atoms share the space.", "Our own script averages the atoms' charges, and gives any maximum of the density on a bond between two like atoms of a non-metal or metalloid to those atoms.", "Electrons between the atoms, as in an electride, count as an atom's unless the density has a maximum there.", "The values leave out spin–orbit coupling."], "caution": "The crystal's structure or ground state is in some doubt; see the notes after the results.", "values": {"mean_charges_e": {"Sr": 1.44, "Ir": -1.33, "Pt": -1.0, "Sn": 0.53}, "charges_of_unlike_sites_e": {"Ir1": -1.01, "Ir2": -1.49}, "mean_basin_volumes_Å3": {"Sr": 18.6, "Ir": 27.2, "Pt": 24.9, "Sn": 20.3}}, "structure": {"cell": {"a": 4.547, "c": 10.878}, "sites": [["Sr", "2g", 0, 0.5, 0.2465], ["Ir", "1a", 0, 0, 0], ["Ir", "2g", 0, 0.5, 0.6293], ["Pt", "1b", 0.5, 0.5, 0], ["Sn", "1c", 0.5, 0.5, 0.5], ["Sn", "1d", 0, 0, 0.5], ["Sn", "2g", 0, 0.5, 0.8709]], "relaxed_in": "r²SCAN", "starting_structure": "a calculated one from the Alexandria database"}, "ground_state": {"method": "r²SCAN", "program": "our DFT code", "energy_above_hull_meV_per_atom": 30, "magnetic_order": "antiferromagnetic", "kind_of_order_is_decided_in_this_method": false}, "notes_on_the_results": {"notes": ["The remaining notes are on the crystal's structure and ground state.", "The magnetic order is undecided, since the lowest states are too close to rank with confidence. DFT often gives a metal weak moments that the real one lacks, so this one's may not be real.", "Spin–orbit coupling takes the ground state's largest spin moment from 0.25 to 0.15 μB."]}, "run_times": {"this_property": ["Our DFT code, r²SCAN single point with Bader charges (20 atoms, 192 k-points, spin-polarised): 1.9 min on 16 vCPUs (Intel Xeon)."]}}